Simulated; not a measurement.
{"formula": "Ca3MoO6", "space_group": "R-3", "property": "Raman spectrum", "method": {"name": "harmonic modes at Γ, from force constants, Born charges and Raman tensors by perturbation theory in r²SCAN, with Placzek's formula for a powder's areas at 532 nm and 300 K, off resonance", "program": "The DFT code, with our own scripts for the modes, their symmetries and their areas", "known_error": "In our tests on 40 insulators, half of 110 measured Raman lines were met within 1.4%, and nine in ten within 7%; the line of largest area was the one that is measured strongest in 8 of 10 crystals (whose spectra we took from memory), and no efficiency was set against a measured one."}, "notes": ["Strongest means of largest area. Widths aren't calculated, and a narrow line may stand taller.", "Only a few kinds of bond are examined in naming a mode's motion, so it may also stretch others.", "The remaining notes are on the crystal's structure and ground state.", "The gap in r²SCAN is typically 20 to 30% too narrow, by our tests."], "caution": "Some of these results are doubtful; see the notes after them.", "values": {"lines_allowed_by_symmetry": 18, "strongest_line_cm-1": 778, "strongest_line_percent_of_area": 21, "strongest_line_efficiency_1e-9_per_cm_per_sr": 170, "total_efficiency_1e-9_per_cm_per_sr": 810, "lines": [{"frequency_cm-1": 189, "symmetry": "Eg", "area_percent_of_strongest": 14, "kinetic_energy_and_motion": "Ca 82%, O 18%"}, {"frequency_cm-1": 195, "symmetry": "Ag", "area_percent_of_strongest": 4, "kinetic_energy_and_motion": "Ca 93%"}, {"frequency_cm-1": 206, "symmetry": "Ag", "area_percent_of_strongest": 8, "kinetic_energy_and_motion": "Ca 82%, O 18%"}, {"frequency_cm-1": 227, "symmetry": "Eg", "area_percent_of_strongest": 31, "kinetic_energy_and_motion": "O 74%, Ca 26%; turns MoO₆ groups"}, {"frequency_cm-1": 238, "symmetry": "Eg", "area_percent_of_strongest": 11, "kinetic_energy_and_motion": "O 57%, Ca 43%"}, {"frequency_cm-1": 246, "symmetry": "Ag", "area_percent_of_strongest": 5, "kinetic_energy_and_motion": "O 77%, Ca 23%; turns MoO₆ groups"}, {"frequency_cm-1": 266, "symmetry": "Eg", "area_percent_of_strongest": 24, "kinetic_energy_and_motion": "Ca 53%, O 47%"}, {"frequency_cm-1": 296, "symmetry": "Eg", "area_percent_of_strongest": 2, "kinetic_energy_and_motion": "Ca 89%"}, {"frequency_cm-1": 301, "symmetry": "Ag", "area_percent_of_strongest": 3, "kinetic_energy_and_motion": "O 52%, Ca 48%"}, {"frequency_cm-1": 315, "symmetry": "Ag", "area_percent_of_strongest": 1, "kinetic_energy_and_motion": "O 53%, Ca 47%"}, {"frequency_cm-1": 427, "symmetry": "Ag", "area_percent_of_strongest": 12, "kinetic_energy_and_motion": "O 97%; bends MoO₆ groups"}, {"frequency_cm-1": 433, "symmetry": "Eg", "area_percent_of_strongest": 11, "kinetic_energy_and_motion": "O 98%; bends MoO₆ groups"}, {"frequency_cm-1": 435, "symmetry": "Ag", "area_percent_of_strongest": 32, "kinetic_energy_and_motion": "O 97%; bends MoO₆ groups"}, {"frequency_cm-1": 468, "symmetry": "Eg", "area_percent_of_strongest": 66, "kinetic_energy_and_motion": "O 98%; bends MoO₆ groups"}, {"frequency_cm-1": 559, "symmetry": "Eg", "area_percent_of_strongest": 45, "kinetic_energy_and_motion": "O 99%; stretches Mo–O antisymmetrically"}, {"frequency_cm-1": 623, "symmetry": "Eg", "area_percent_of_strongest": 4, "kinetic_energy_and_motion": "O 99%; stretches Mo–O antisymmetrically"}, {"frequency_cm-1": 763, "symmetry": "Ag", "area_percent_of_strongest": 92, "kinetic_energy_and_motion": "O 99%; stretches Mo–O symmetrically"}, {"frequency_cm-1": 778, "symmetry": "Ag", "area_percent_of_strongest": 100, "kinetic_energy_and_motion": "O 99%; stretches Mo–O symmetrically"}], "optical_modes_by_where_symmetry_allows_them": {"Raman": "9Ag + 9Eg", "infrared": "10Au + 10Eu"}, "mean_electronic_permittivity": 4.0}, "structure": {"cell": {"a": 9.346, "c": 10.939}, "sites": [["Ca", "18f", 0.0422, 0.2699, 0.2047], ["Mo", "3a", 0, 0, 0], ["Mo", "3b", 0, 0, 0.5], ["O", "18f", 0.0264, 0.1776, 0.8962], ["O", "18f", 0.027, 0.1851, 0.4037]], "relaxed_in": "r²SCAN", "starting_structure": "a calculated one from the Alexandria database"}, "ground_state": {"method": "r²SCAN", "program": "dft", "energy_above_hull_meV_per_atom": 0, "magnetic_order": "none"}, "notes_on_the_results": {"notes": ["The line at 763 cm⁻¹ is 92% as strong as the strongest, so a small error could make them change places.", "In the vibration at 778 cm⁻¹, with the largest move of an atom taken as 0.1 Å, the first-order changes of length include −0.01 to +0.10 Å for Mo–O (1.92 to 1.93 Å long) and −0.09 to +0.01 Å for Ca–O (2.30 to 2.43 Å long, and changing most at 2.31).", "For the three strongest lines, the sites with at least 15% of the kinetic energy are: O1 (99%) in the Ag line at 778 cm⁻¹; O2 (99%) in the Ag line at 763 cm⁻¹; O1 (73%) and O2 (25%) in the Eg line at 468 cm⁻¹. An element's sites are numbered in the structure's order.", "With a least direct gap of only 2.99 eV in r²SCAN, the Raman strengths are rough, and in our test a gap of 1.2 eV gave ZnO the wrong strongest line. They grow fast as a gap narrows, so any error in the gap shows in them, and a laser of 2.33 eV that is near the real gap, or above it, gives other strengths, by resonance.", "A separate calculation of its harmonic spectrum, by frozen waves, found no imaginary mode at its own wavevectors."]}, "run_times": {"this_property": ["r²SCAN DFPT Γ-point phonons, permittivity and Born charges with their ground state (20 atoms, 54 k-points, further k-points of its own for the field's response): 4.1 min on 4 vCPUs (AMD EPYC 7R32).", "r²SCAN DFPT Raman tensors and χ⁽²⁾ with their ground state (20 atoms, 4×4×4 k-mesh, further k-points of its own for the field's response): 65 s on 16 vCPUs (Intel Xeon).", "Together these used 34 vCPU-minutes."]}}